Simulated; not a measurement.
{"formula": "Zr5Ge2Bi2", "space_group": "Cmce", "property": "orbital make-up of the electronic states", "method": {"name": "r²SCAN, with Löwdin's projections of the states", "program": "our DFT code", "known_error": "In our tests on 61 crystals, our DFT code and VASP agreed within 0.05 eV on a centre and 1 point on a share nine times in ten, but another choice of orbitals often changes a share by 10 to 60% of itself, and typically moves a centre by 0.1 eV, or by 0.3 for an early metal's d and 0.7 for a metal's p."}, "notes": ["Our DFT code projects the states on free atoms' orbitals, made orthogonal by Löwdin's method, and our own script averages over energy, so counts and shares are approximate.", "A shell's centre is the mean energy of the middle 80% of its filled states, over all its element's atoms, and its marks are the means around their 10% and 90% points. Its count includes its share of the bonds, so a formally empty shell has one too.", "Energies are from the Fermi level, and states are counted down to −17 eV. A shell may have gaps between its marks, so its centre is a mean and needn't be a level. Weight in a distant band can pull a mark far out, and the centre too.", "Densities of states are of both spins, and are converged to about 5%, except beside narrow peaks and in dips. Those at the Fermi level are averaged over about 0.1 eV, so beside a steep edge they take in its tail.", "The rest of the states lies in shells that aren't named, such as most elements' outer s, or in no orbital, as between the atoms. Most metals' empty p shells aren't projected on, so their neighbours' counts and shares take in part of that weight.", "These states are calculated without spin–orbit coupling, which would split Bi 6p."], "values": {"filled_shells": {"Zr 4d": {"electrons_per_atom": 3.2, "centre_eV": -2.08, "lower_mark_eV": -5.9, "upper_mark_eV": -0.4}, "Ge 4s": {"electrons_per_atom": 1.3, "centre_eV": -9.28, "lower_mark_eV": -10.3, "upper_mark_eV": -7.0}, "Ge 4p": {"electrons_per_atom": 3.0, "centre_eV": -3.25, "lower_mark_eV": -5.3, "upper_mark_eV": -1.9}, "Bi 6s": {"electrons_per_atom": 1.6, "centre_eV": -11.63, "lower_mark_eV": -12.2, "upper_mark_eV": -9.8}, "Bi 6p": {"electrons_per_atom": 3.6, "centre_eV": -3.26, "lower_mark_eV": -4.9, "upper_mark_eV": -1.6}}, "states_at_the_fermi_level_per_eV_per_atom": 0.61, "mean_states_per_eV_per_atom_in_ranges_from_the_fermi_level": {"−1.5 to 0 eV": 0.56, "−0.3 to 0 eV": 0.47, "0 to 0.3 eV": 0.65, "0 to 1.5 eV": 0.65}, "shares_at_the_fermi_level_percent": {"Zr 4d": 83, "Bi 6p": 5, "Ge 4p": 5, "the rest": 6}, "states_at_the_fermi_level_per_eV_per_atom_of_its_element": {"Zr 4d": 0.92, "Ge 4s": 0.014, "Ge 4p": 0.13, "Bi 6s": 0.013, "Bi 6p": 0.15}}, "structure": {"cell": {"a": 14.588, "b": 7.419, "c": 7.366}, "sites": [["Zr", "4a", 0, 0, 0], ["Zr", "16g", 0.122, 0.1622, 0.3324], ["Ge", "8f", 0, 0.1316, 0.6302], ["Bi", "8d", 0.2086, 0, 0]], "relaxed_in": "r²SCAN", "starting_structure": "a calculated one from the Alexandria database"}, "ground_state": {"method": "r²SCAN", "program": "our DFT code", "energy_above_hull_meV_per_atom": 0, "magnetic_order": "none"}, "notes_on_the_results": {"notes": ["Within 1.5 eV of the Fermi level the density of states, per eV and atom and averaged over about 0.1 eV, is highest (0.82) at −0.70 eV. Within 1.5 eV of the Fermi level it is lowest (0.29) at −1.20 eV."]}, "run_times": {"this_property": ["Our DFT code, r²SCAN single point with density of states (18 atoms, 180 k-points, 900-point k-mesh for the density of states): 73 s on 16 vCPUs (AMD EPYC)."]}}